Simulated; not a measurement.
{"material": "amorphous SiO₂/largely crystalline HfO₂ with an oxide layer of 50% C and 50% Sr", "family": "dipole layers between amorphous silica and largely crystalline hafnia", "design": {"dopant": "C", "codopant": "Sr", "share": 50}, "added_cations_1e14_per_cm2": {"C": 3.63, "Sr": 3.63}, "method": "Learned potentials made this structure. NEP89 quenched the two films, and PET-MAD relaxed them, and then, with every mass set to 25 u, melted the middle of the stack at 5000 K, held it at 3200 K for 4.5 ps, cooled it to 1400 K in 9 ps and then to 100 K, and relaxed it. r²SCAN at 500 eV (PAW, Γ point, dipole correction) then relaxed it for up to 12 steps, towards 0.12 eV/Å. Atoms tagged 0 stayed where the potentials put them, and those tagged 2 moved as one body. The undoped stacks' and crystalline oxides' values were calculated beforehand in the DFT code, with the same PAW files. A threshold shift is the vacuum step of a blank, which is the same stack with a layer of HfO₂, less this stack's. In trials with C alone, no chain of bonds joined the silica to the hafnia in 12 of 16 cells. The shift of such a cell is that of two separate faces with the oxide between them, and not of a bonded gate stack. About half of the carbon was free CO₂.", "check_against_measurements": "This method missed its check: for six elements, differences between mean shifts were 0.32 V off, where 0.25 was allowed and predicting no change gives 0.44. That supports a large change's direction, and not its size. The other quantities are unchecked. No measured shift was compared for C. Measured with Sr alone, in other stacks: the most negative of five caps of unknown dose (Kirsch et al., Applied Physics Letters, 2008), whose shifts were 0.25 to 0.6 V in size (Sivasubramani et al., VLSI Symposium 2007).", "limits": "There is no silicon channel, gate metal or fixed charge, and the layer was put at the interface by hand. The potentials have no explicit long-range electrostatics. PET-MAD's energies favour large dipoles more than r²SCAN's do, so it probably exaggerates differences between layers. The slab's free faces can set its gap. The melt's height is fixed by an assumed volume for each oxide, which the added thickness mostly repeats.", "note": "This is one small glass. Its step scatters from glass to glass by 0.6 to 1.2 V, depending on the layer, so only the mean of many is a prediction. A state's shares are as the DFT code divides it among the atoms, and another division would give other shares.", "zero_of_the_shifts": "The blank only adds HfO₂ to HfO₂, which should shift nothing, yet its vacuum step lies 0.26 ± 0.05 V from that of the stack with no layer, for an unknown cause. So the zero of these shifts is unsure by about that much, and those from the blank were mostly more negative than the measured ones.", "threshold_shift_of_all_cells_V": {"mean": -0.908, "standard_error": 0.102, "cells": 125, "mean_from_the_stack_with_no_layer": -0.639}, "r2SCAN": {"vacuum_step_hafnia_less_silica_eV": -0.309, "slab_gap_eV": 3.937, "highest_filled_state_shares": {"Si": 0.0, "O": 0.95, "Hf": 0.05, "Sr": 0.0, "C": 0.0}, "lowest_empty_state_shares": {"Si": 0.05, "O": 0.6, "Hf": 0.14, "Sr": 0.17, "C": 0.03}, "threshold_shift_V": -2.093, "largest_force_left_eV_per_angstrom": 1.47, "dopants": {"C": {"effective_coordination_number": 2.43, "oxygen_bond_angstrom": 1.223, "share_of_its_oxygens_on_Si": 0.1, "share_of_its_oxygens_on_Hf": 0.2}, "Sr": {"effective_coordination_number": 5.37, "oxygen_bond_angstrom": 2.52, "share_of_its_oxygens_on_Si": 0.24, "share_of_its_oxygens_on_Hf": 0.48}}, "Si_O_Si_bridges": 46, "oxygens_on_one_Si": 4, "O_O_bonds": 0}, "structure_from_the_learned_potentials": {"cell_angstrom": [10.5, 10.5, 30.0], "elements": "Si O O O O O Si Si Si O O Si O O O O Si O Si O O Si Si O O O Si O O Si O O Si Si O Si O Si O O Si Si Si O O O O O Si O O O O O O O O O Si O O O Si O Si O Si O O O Si O Hf Hf Hf O O O O O O O O O O O O Hf Hf Hf O O Hf Hf Hf O Hf Hf O Hf Hf O O O O O Hf O O O Hf Hf O Hf O O O Hf O Hf O O O O O O O O Hf O O O O O O Hf Hf Hf O Hf O O O O O O O Sr O Sr C Sr Sr O C O O O C O C O O O", "tags": "11100010111010010101100000010100011110001100100101010010101101101001010122221122211221111112112221212121112211112111221221111222221221212221112211111111111111111111", "positions_angstrom": [[9.72, 6.016, 11.102], [8.967, 5.178, 9.968], [5.395, 10.037, 10.478], [1.648, 9.165, 5.743], [3.771, 7.743, 5.365], [7.476, 1.032, 6.006], [3.798, 2.711, 14.529], [8.667, 5.42, 8.419], [10.035, 3.342, 12.616], [5.478, 2.531, 14.351], [3.568, 1.448, 13.483], [5.131, 8.196, 6.152], [8.639, 9.984, 11.954], [7.151, 5.95, 8.299], [3.136, 3.356, 7.308], [4.04, 8.543, 12.298], [9.757, 3.975, 6.397], [1.118, 3.055, 12.455], [4.71, 3.02, 7.28], [5.571, 2.162, 11.592], [1.884, 4.59, 9.295], [0.182, 9.459, 6.359], [2.316, 7.725, 6.061], [6.136, 0.165, 8.028], [9.752, 8.157, 6.022], [8.655, 4.036, 7.585], [6.038, 0.501, 6.469], [8.811, 4.02, 16.078], [9.465, 2.635, 5.592], [2.046, 5.881, 10.263], [4.958, 1.707, 6.342], [1.26, 6.576, 5.642], [10.224, 6.617, 6.207], [5.179, 1.515, 13.011], [3.377, 3.98, 13.564], [4.913, 3.19, 10.444], [9.834, 4.922, 12.3], [5.891, 5.716, 7.31], [1.317, 1.88, 8.61], [0.708, 3.971, 7.114], [6.673, 10.32, 9.503], [2.565, 3.717, 12.148], [0.189, 0.71, 8.769], [9.818, 6.382, 7.778], [6.586, 8.265, 12.042], [0.458, 9.828, 7.935], [9.933, 0.17, 5.643], [7.626, 1.014, 10.093], [9.016, 1.282, 6.36], [9.162, 2.238, 11.835], [6.062, 6.858, 6.136], [10.31, 0.486, 10.299], [9.345, 1.273, 7.98], [4.539, 5.926, 8.202], [3.205, 7.023, 9.986], [2.402, 7.455, 7.672], [8.9, 7.319, 11.552], [9.585, 5.311, 5.469], [8.912, 0.834, 11.064], [2.471, 5.303, 11.731], [4.741, 8.423, 7.723], [5.75, 0.021, 13.073], [8.003, 8.622, 11.304], [5.104, 2.772, 8.825], [5.321, 9.363, 11.978], [5.697, 9.625, 5.646], [1.774, 3.389, 8.179], [0.623, 6.575, 10.529], [5.662, 4.224, 6.711], [3.312, 2.962, 10.934], [3.788, 7.325, 8.478], [7.64, 8.978, 9.737], [4.413, 4.456, 24.195], [7.913, 9.709, 24.213], [6.162, 1.792, 23.098], [7.913, 0.677, 22.821], [2.809, 7.282, 20.905], [7.58, 9.914, 18.844], [6.164, 8.414, 24.582], [4.414, 3.203, 22.61], [7.916, 8.458, 22.628], [7.934, 7.231, 19.049], [4.353, 10.008, 18.895], [6.16, 5.604, 24.628], [6.159, 0.358, 24.634], [4.676, 4.814, 18.897], [6.145, 2.038, 20.982], [2.877, 6.113, 19.134], [4.426, 8.677, 20.552], [6.262, 5.978, 19.477], [6.11, 9.829, 20.849], [4.413, 0.676, 22.813], [9.622, 5.992, 19.367], [0.807, 3.349, 20.423], [4.412, 9.711, 24.21], [0.912, 0.677, 22.814], [0.912, 4.458, 24.2], [7.925, 3.347, 20.48], [4.415, 8.456, 22.626], [6.127, 0.719, 19.328], [7.911, 4.456, 24.199], [0.954, 7.075, 19.089], [2.662, 0.36, 24.631], [9.657, 4.617, 20.81], [2.707, 9.824, 20.904], [2.59, 2.065, 20.97], [2.664, 7.046, 23.107], [9.659, 3.164, 24.574], [9.698, 9.72, 20.493], [1.524, 8.186, 13.49], [4.44, 3.436, 20.472], [0.922, 8.692, 20.442], [9.666, 8.417, 24.584], [7.948, 8.745, 20.456], [0.356, 4.435, 18.601], [8.11, 0.968, 16.309], [7.913, 5.932, 22.815], [9.662, 1.795, 23.102], [4.577, 7.36, 18.847], [9.664, 7.048, 23.108], [2.664, 5.605, 24.628], [9.391, 3.162, 14.122], [9.672, 7.266, 20.974], [6.12, 7.295, 20.989], [1.262, 9.968, 18.828], [2.664, 3.165, 24.566], [0.908, 3.204, 22.616], [9.664, 0.36, 24.635], [2.663, 1.794, 23.097], [7.912, 3.205, 22.613], [9.706, 2.097, 20.791], [9.662, 5.605, 24.628], [0.914, 5.929, 22.814], [1.47, 2.212, 18.613], [0.913, 8.455, 22.626], [1.717, 3.695, 17.201], [0.913, 9.711, 24.209], [6.163, 7.047, 23.107], [6.161, 3.162, 24.567], [2.736, 0.706, 19.418], [6.21, 4.55, 20.882], [3.401, 7.317, 14.542], [4.414, 5.93, 22.81], [2.663, 8.417, 24.58], [3.231, 2.813, 16.0], [2.589, 4.533, 20.346], [6.0, 0.655, 17.0], [9.603, 0.693, 18.531], [2.512, 5.444, 17.275], [4.823, 6.278, 12.258], [2.506, 7.8, 13.949], [6.694, 3.053, 16.846], [4.899, 8.888, 16.83], [7.852, 4.769, 18.901], [7.118, 0.177, 16.379], [7.573, 2.143, 18.898], [5.391, 4.651, 10.76], [10.232, 7.543, 16.555], [0.783, 8.022, 16.541], [7.06, 9.511, 15.921], [9.692, 3.618, 15.33], [0.449, 3.553, 15.631], [1.831, 8.519, 16.471], [4.414, 2.043, 19.023]]}, "structure_after_r2SCAN": {"cell_angstrom": [10.5, 10.5, 30.0], "elements": "Si O O O O O Si Si Si O O Si O O O O Si O Si O O Si Si O O O Si O O Si O O Si Si O Si O Si O O Si Si Si O O O O O Si O O O O O O O O O Si O O O Si O Si O Si O O O Si O Hf Hf Hf O O O O O O O O O O O O Hf Hf Hf O O Hf Hf Hf O Hf Hf O Hf Hf O O O O O Hf O O O Hf Hf O Hf O O O Hf O Hf O O O O O O O O Hf O O O O O O Hf Hf Hf O Hf O O O O O O O Sr O Sr C Sr Sr O C O O O C O C O O O", "tags": "11100010111010010101100000010100011110001100100101010010101101101001010122221122211221111112112221212121112211112111221221111222221221212221112211111111111111111111", "positions_angstrom": [[9.754, 6.004, 11.104], [8.989, 5.182, 9.96], [5.394, 9.957, 10.477], [1.648, 9.165, 5.743], [3.771, 7.743, 5.365], [7.476, 1.032, 6.006], [3.918, 2.632, 14.453], [8.667, 5.42, 8.419], [10.08, 3.33, 12.602], [5.586, 2.536, 14.233], [3.692, 1.415, 13.357], [5.131, 8.196, 6.152], [8.67, 9.973, 11.951], [7.151, 5.95, 8.299], [3.136, 3.356, 7.308], [4.135, 8.498, 12.476], [9.757, 3.975, 6.397], [1.149, 3.05, 12.353], [4.71, 3.02, 7.28], [5.663, 2.154, 11.5], [1.903, 4.587, 9.296], [0.182, 9.459, 6.359], [2.316, 7.725, 6.061], [6.136, 0.165, 8.028], [9.752, 8.157, 6.022], [8.655, 4.036, 7.585], [6.038, 0.501, 6.469], [9.031, 4.273, 15.966], [9.465, 2.635, 5.592], [2.09, 5.87, 10.278], [4.958, 1.707, 6.342], [1.26, 6.576, 5.642], [10.224, 6.617, 6.207], [5.305, 1.509, 12.923], [3.394, 3.921, 13.562], [4.954, 3.192, 10.423], [9.843, 4.908, 12.296], [5.891, 5.716, 7.31], [1.317, 1.88, 8.61], [0.708, 3.971, 7.114], [6.668, 10.296, 9.511], [2.615, 3.696, 12.13], [0.189, 0.71, 8.769], [9.818, 6.382, 7.778], [6.644, 8.233, 12.027], [0.458, 9.828, 7.935], [9.933, 0.17, 5.643], [7.629, 0.988, 10.096], [9.016, 1.282, 6.36], [9.163, 2.244, 11.838], [6.062, 6.858, 6.136], [10.303, 0.504, 10.292], [9.345, 1.273, 7.98], [4.539, 5.926, 8.202], [3.223, 7.036, 9.988], [2.402, 7.455, 7.672], [8.96, 7.326, 11.531], [9.585, 5.311, 5.469], [8.914, 0.831, 11.078], [2.556, 5.287, 11.725], [4.741, 8.423, 7.723], [5.904, 0.03, 12.997], [8.046, 8.615, 11.291], [5.104, 2.772, 8.825], [5.371, 9.325, 12.013], [5.697, 9.625, 5.646], [1.774, 3.389, 8.179], [0.665, 6.549, 10.548], [5.662, 4.224, 6.711], [3.369, 2.953, 10.917], [3.788, 7.325, 8.478], [7.662, 8.967, 9.722], [4.897, 4.352, 24.144], [8.397, 9.604, 24.163], [6.647, 1.687, 23.048], [8.397, 0.572, 22.77], [3.27, 7.188, 20.827], [7.975, 9.748, 18.721], [6.649, 8.31, 24.532], [4.898, 3.099, 22.56], [8.401, 8.353, 22.577], [8.408, 7.121, 18.987], [4.862, 9.926, 18.868], [6.645, 5.499, 24.577], [6.644, 0.253, 24.584], [5.173, 4.702, 18.831], [6.622, 1.948, 20.936], [3.359, 6.007, 19.062], [4.904, 8.589, 20.509], [6.735, 5.874, 19.461], [6.605, 9.744, 20.818], [4.897, 0.571, 22.762], [10.084, 5.893, 19.342], [1.266, 3.23, 20.391], [4.896, 9.606, 24.159], [1.397, 0.573, 22.763], [1.397, 4.353, 24.15], [8.416, 3.242, 20.452], [4.899, 8.351, 22.576], [6.614, 0.631, 19.302], [8.396, 4.351, 24.148], [1.415, 6.958, 19.01], [3.147, 0.256, 24.58], [10.134, 4.521, 20.791], [3.181, 9.74, 20.841], [3.084, 1.974, 20.908], [3.149, 6.942, 23.057], [10.144, 3.06, 24.523], [10.165, 9.608, 20.368], [1.92, 7.016, 14.456], [4.907, 3.341, 20.427], [1.401, 8.568, 20.382], [10.15, 8.312, 24.533], [8.413, 8.639, 20.398], [0.726, 4.309, 18.565], [8.561, 1.154, 16.226], [8.398, 5.827, 22.764], [10.146, 1.69, 23.052], [5.061, 7.249, 18.814], [10.148, 6.943, 23.058], [3.149, 5.5, 24.578], [9.564, 3.136, 14.142], [10.155, 7.178, 20.922], [6.611, 7.212, 20.942], [1.782, 9.838, 18.751], [3.148, 3.06, 24.515], [1.392, 3.1, 22.566], [10.148, 0.255, 24.584], [3.147, 1.689, 23.046], [8.396, 3.1, 22.563], [10.187, 1.985, 20.757], [10.147, 5.5, 24.578], [1.399, 5.824, 22.764], [1.906, 2.101, 18.566], [1.397, 8.35, 22.576], [1.987, 3.59, 17.15], [1.397, 9.606, 24.159], [6.648, 6.942, 23.056], [6.646, 3.058, 24.517], [3.232, 0.618, 19.359], [6.674, 4.458, 20.857], [4.186, 6.628, 14.904], [4.898, 5.825, 22.759], [3.147, 8.312, 24.53], [3.364, 2.596, 15.921], [3.05, 4.437, 20.257], [6.492, 0.675, 16.935], [10.058, 0.53, 18.399], [2.94, 5.249, 17.231], [4.94, 6.267, 12.224], [3.032, 6.833, 14.697], [7.088, 3.096, 16.972], [5.72, 8.805, 16.917], [8.311, 4.649, 18.877], [7.608, 0.311, 16.241], [8.09, 2.015, 18.881], [5.431, 4.656, 10.705], [11.222, 9.034, 16.499], [1.872, 9.089, 16.612], [7.603, 9.69, 15.681], [9.899, 3.72, 15.295], [0.641, 3.606, 15.612], [3.03, 9.081, 16.464], [4.911, 1.961, 18.968]]}, "run_times": ["melt and quench of 2 cells with the learned potential PET-MAD, 64 runs (164 atoms): 3,120 to 6,365 s each on 4 vCPUs (AMD EPYC, Intel Xeon).", "r²SCAN relaxation, 126 runs (164 atoms): 110 to 1,113 s each on 16 vCPUs (AMD EPYC, Intel Xeon).", "HSE06 single point, 4 runs (164 atoms): 417 to 576 s each on 16 vCPUs (AMD EPYC)."]}